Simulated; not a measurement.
{"formula": "ZnNiAu2O6", "space_group": "C2/c", "property": "orbital make-up of the electronic states", "method": {"name": "r²SCAN+U (U = 2.4 eV on Ni), with Löwdin's projections of the states", "program": "our DFT code", "known_error": "In our tests on eleven compounds of Cr to Ni, VASP's U, which acts on other orbitals than our DFT code's, gave the d states 1 to 9 points more of the valence edge, in one made the lowest empty state another band's, and moved the d states' centre up by up to 0.4 eV and the anion's p down by up to 0.6 in the five where those were compared, while another choice of orbitals often changes a share by 10 to 60% of itself."}, "notes": ["Our DFT code projects the states on free atoms' orbitals, made orthogonal by Löwdin's method, and our own script averages over energy, so counts and shares are approximate.", "A shell's centre is the mean energy of the middle 80% of its filled states, over all its element's atoms, and its marks are the means around their 10% and 90% points. Its count includes its share of the bonds, so a formally empty shell has one too.", "What a shell has below the lowest energy that is counted, as in the 2s bands of N, O and F, is left out, so its count can be short.", "In our tests against measurement (in arXiv:1505.05245 and arXiv:2007.11150), r²SCAN put the d states of Zn and Cd 1.6 to 3.2 eV too high.", "Energies are from the Fermi level, and states are counted down to −12 eV, or −17 for Zn 3d. A shell may have gaps between its marks, so its centre is a mean and needn't be a level. Weight in a distant band can pull a mark far out, and the centre too.", "The U lowers the filled states of the shell that it acts on and raises the empty ones, so these figures depend on its size.", "Densities of states are of both spins, and are converged to about 5%, except beside narrow peaks and in dips. Those at the Fermi level are averaged over about 0.1 eV, so beside a steep edge they take in its tail.", "The rest of the states lies in shells that aren't named, such as most elements' outer s, or in no orbital, as between the atoms. Most metals' empty p shells aren't projected on, so their neighbours' counts and shares take in part of that weight.", "These states are calculated without spin–orbit coupling, which would split Au 5d.", "The remaining notes are on the crystal's structure and ground state.", "r²SCAN+U can choose the wrong magnetic order, or give one to a crystal that really has none."], "caution": "The crystal's structure or ground state is in some doubt; see the notes after the results.", "structure": {"cell": {"a": 9.959, "b": 9.47, "c": 4.915, "beta": 89.96}, "sites": [["Zn", "4e", 0, 0.1064, 0.25], ["Ni", "4e", 0, 0.5954, 0.25], ["Au", "8f", 0.2484, 0.3516, 0.2349], ["O", "8f", 0.1064, 0.4446, 0.4351], ["O", "8f", 0.1131, 0.0576, 0.5565], ["O", "8f", 0.1118, 0.255, 0.9869]], "relaxed_in": "r²SCAN+U (U = 2.4 eV on Ni)", "starting_structure": "a calculated one from the Alexandria database"}, "values": {"filled_shells": {"Zn 3d": {"electrons_per_atom": 9.9, "centre_eV": -4.98, "lower_mark_eV": -6.2, "upper_mark_eV": -3.1}, "Ni 3d": {"electrons_per_atom": 8.1, "centre_eV": -3.27, "lower_mark_eV": -5.8, "upper_mark_eV": -1.4}, "Au 5d": {"electrons_per_atom": 8.6, "centre_eV": -4.39, "lower_mark_eV": -7.1, "upper_mark_eV": -1.5}, "O 2p": {"electrons_per_atom": 5.0, "centre_eV": -3.43, "lower_mark_eV": -6.9, "upper_mark_eV": -0.7}}, "states_at_the_fermi_level_per_eV_per_atom": 0.4, "mean_states_per_eV_per_atom_in_ranges_from_the_fermi_level": {"−1.5 to 0 eV": 0.7, "−0.3 to 0 eV": 0.51, "0 to 0.3 eV": 0.33, "0 to 1.5 eV": 0.13}, "shares_at_the_fermi_level_percent": {"O 2p": 71, "Au 5d": 17, "Ni 3d": 6, "Zn 3d": 3, "the rest": 3}, "states_at_the_fermi_level_per_eV_per_atom_of_its_element": {"Zn 3d": 0.1, "Ni 3d": 0.23, "Au 5d": 0.35, "O 2p": 0.48}}, "ground_state": {"method": "r²SCAN+U", "program": "our DFT code", "energy_above_hull_meV_per_atom": 163, "magnetic_order": "ferrimagnetic"}, "notes_on_the_results": {"notes": ["Within 1.5 eV of the Fermi level the density of states, per eV and atom and averaged over about 0.1 eV, is highest (0.86) at the lower end of that range. Within 1.5 eV of the Fermi level it is lowest (0.000) at +1.30 eV.", "The remaining notes are on the crystal's structure and ground state.", "The electrons with a U may settle in several states, and this is the lowest that a search found in this cell.", "The crystal comes out as a metal with its U, which suits insulators: a U favours moments, and an order of charges or orbitals that would open a gap can be missed."]}, "run_times": {"this_property": ["Our DFT code, r²SCAN+U single point with density of states (20 atoms, 175 k-points, 1,400-point k-mesh for the density of states, spin-polarised): 2.4 min on 16 vCPUs (AMD EPYC)."]}}